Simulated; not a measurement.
{"formula": "Pd2CuBi", "space_group": "Fm-3m", "property": "relaxed structure and formation energy", "method": {"name": "r²SCAN", "program": "dft", "known_error": "On compounds other than oxides and halides in our tests, it missed measured formation enthalpies by 0.06 eV per atom and volumes by 1.6% on average. Its competing phases and elements may have used any of our builds. Put on one zero, their energies agreed within 0.13 meV per atom in nine of ten, but about one magnetic run in fifty ended in another state."}, "notes": ["A learned potential took the relaxation's first steps, and DFT finished it. No distortion of lower symmetry was looked for, except any that an order of spins or orbitals brings, so the crystal may be unstable against one.", "The values with spin–orbit coupling rest on a further run, with no atom moved. All the others leave it out. In our tests on four compounds of Pb, formation energies lay 0.12 eV per atom below measured enthalpies on average without the coupling, and 0.03 below with it.", "The hull is built from a list of measured and predicted phases of these elements, in the same method. Most of those were relaxed by a learned potential and then loosely by DFT, which in a few left the potential's cell as it was.", "In our tests the cohesive energies of 22 transition metals missed by 0.4 eV per atom on average, and a compound carries its elements' errors in proportion.", "Without spin–orbit coupling, which lowers free atoms of Tl, Pb, Bi and Po, the cohesive energy is too high.", "The states at the Fermi level are averaged over about 0.1 eV.", "The formation energy is relative to fcc Pd (ferromagnetic in r²SCAN, unlike the real metal; the moments lower that metal by about 10 meV per Pd atom), fcc Cu and rhombohedral Bi.", "Our list of phases has no other structure of this formula, so none was compared."], "values": {"formation_energy_eV_per_atom": -0.12, "energy_above_hull_meV_per_atom": 97, "cohesive_energy_eV_per_atom": 3.71, "band_gap_eV": 0.0, "states_at_fermi_level_per_eV_per_atom": 0.34, "unenhanced_sommerfeld_coefficient_mJ_per_K2_per_mol_of_atoms": 0.8, "density_g_per_cm3": 11.94, "volume_Å3_per_atom": 16.87, "magnetic_order": "none", "formation_energy_with_spin_orbit_eV_per_atom": -0.06, "band_gap_with_spin_orbit_eV": 0.0, "states_at_fermi_level_with_spin_orbit_per_eV_per_atom": 0.35, "dimensions_of_bonding": 3, "is_polar": false, "nearest_neighbours_Å": {"Pd–Bi": 2.8, "Pd–Cu": 2.8}, "neighbours": {"Pd": "4 Bi at 2.80 Å, 4 Cu at 2.80 Å and 6 Pd at 3.23 Å", "Cu": "8 Pd at 2.80 Å and 6 Bi at 3.23 Å", "Bi": "8 Pd at 2.80 Å and 6 Cu at 3.23 Å"}, "lowest_mixture_of_other_formulas": [{"formula": "Pd5Bi2", "space_group": "C2/m", "share_of_atoms": 0.389, "formation_energy_eV_per_atom": -0.256, "structure_is_from": "the Materials Project"}, {"formula": "PdCu3", "space_group": "P4/mmm", "share_of_atoms": 0.333, "formation_energy_eV_per_atom": -0.102, "structure_is_from": "the Materials Project"}, {"formula": "PdBi", "space_group": "P6_3/mmc", "share_of_atoms": 0.278, "formation_energy_eV_per_atom": -0.298, "structure_is_from": "the Materials Project"}], "energy_above_that_mixture_meV_per_atom": 97}, "structure": {"cell": {"a": 6.463}, "sites": [["Pd", "8c", 0.25, 0.25, 0.25], ["Cu", "4a", 0, 0, 0], ["Bi", "4b", 0.5, 0.5, 0.5]], "relaxed_in": "r²SCAN", "before_relaxation": {"source": "a calculated one from the Alexandria database", "space_group": "Fm-3m", "cell": {"a": 6.53}, "sites": [["Pd", "8c", 0.25, 0.25, 0.25], ["Cu", "4a", 0, 0, 0], ["Bi", "4b", 0.5, 0.5, 0.5]]}}, "notes_on_the_results": {"notes": ["No lower state came from starting with parallel spins."]}, "run_times": {"relaxation_and_ground_state": ["The learned potential PET-MAD, first guess at the structure, which DFT may not use (4 atoms): 11 s on 4 vCPUs (AMD EPYC).", "r²SCAN single point, 4 runs (4 atoms): from 5 s (5×5×5 k-mesh, spin-polarised) to 7 s (8×8×8 k-mesh, spin-polarised, light settings) on 4 vCPUs (AMD EPYC), summing to 25 s.", "r²SCAN relaxation, 2 runs (4 atoms, 4 steps): 9 s (8×8×8 k-mesh) and 16 s (15×15×15 k-mesh) on 4 vCPUs (AMD EPYC).", "r²SCAN single point with band energies (4 atoms, 9×9×9 k-mesh, bands at 132 k-points): 6 s on 4 vCPUs (AMD EPYC).", "r²SCAN single point with density of states (4 atoms, 13×13×13 k-mesh): 10 s on 4 vCPUs (AMD EPYC).", "r²SCAN+SOC single point with density of states (4 atoms, 13×13×13 k-mesh): 11 s on 16 vCPUs (AMD EPYC).", "Together these used 8.1 vCPU-minutes."]}}